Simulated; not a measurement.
{"formula": "Rb2Na2IrO4", "space_group": "P2_1/c", "property": "infrared spectrum", "method": {"name": "r²SCAN, from the harmonic vibrations at Γ and the Born charges, with those charges from Berry phases, and with the electronic permittivity in HSE06", "program": "dft", "known_error": "In our tests of r²SCAN on 200 measured infrared and Raman lines of 41 crystals, half of the frequencies were within 1.6% and nine in ten within 7%, soft ones worst, but no intensity was compared with a measurement; none of those tests was on a magnet."}, "notes": ["In our tests HSE06's electronic permittivity was 5% below the measured one in MnO, and 7 to 25% below PBEsol+U's in four oxides.", "By symmetry, the optical modes are 27Ag + 27Bg, seen in Raman spectra alone; and 26Au + 25Bu, seen in infrared spectra alone.", "Only a few kinds of bond are examined in naming a mode's motion, so it may also stretch others.", "The lines are at their harmonic, transverse frequencies. Stability away from Γ wasn't calculated. Intensities are areas, averaged over directions and for a mole of the formula as it's written. A relative one has the largest as 100, and is null where symmetry forbids the line. Brackets give the direction of the field that is absorbed. Only the main shares of the kinetic energy are given.", "The values leave out spin–orbit coupling.", "The remaining notes are on the crystal's structure and ground state.", "With spin–orbit coupling a gap in r²SCAN is usually too narrow, so it needn't be nearer the real one than the gap without.", "The magnetic orders were compared without spin–orbit coupling, which is strong on Ir, and can change which is lowest.", "r²SCAN can choose the wrong magnetic order, or give one to a crystal that really has none."], "caution": "The crystal's structure or ground state is in some doubt; see the notes after the results.", "structure": {"cell": {"a": 6.276, "b": 10.962, "c": 9.789, "beta": 115.68}, "sites": [["Rb", "4e", 0.1472, 0.1325, 0.2723], ["Rb", "4e", 0.1763, 0.6328, 0.0057], ["Na", "4e", 0.0642, 0.1095, 0.9113], ["Na", "4e", 0.4417, 0.6115, 0.4096], ["Ir", "4e", 0.4913, 0.1332, 0.7375], ["O", "4e", 0.2317, 0.0479, 0.746], ["O", "4e", 0.2465, 0.7214, 0.7631], ["O", "4e", 0.2832, 0.2284, 0.5689], ["O", "4e", 0.2915, 0.5445, 0.5869]], "relaxed_in": "r²SCAN", "starting_structure": "a calculated one from the Materials Project"}, "values": {"infrared_active_lines": 51, "strongest_line_cm-1": 604, "its_intensity_km_per_mol": 1099, "total_intensity_km_per_mol": 3631, "highest_polar_longitudinal_frequency_cm-1": 710, "lines": [{"frequency_cm-1": 51, "symmetry": "Ag", "relative_intensity": null, "raman_active": true, "kinetic_energy": "Rb 71%, Ir 19%"}, {"frequency_cm-1": 56, "symmetry": "Ag", "relative_intensity": null, "raman_active": true, "kinetic_energy": "Rb 69%, Ir 21%"}, {"frequency_cm-1": 60, "symmetry": "Au (∥ b)", "relative_intensity": 0, "raman_active": false, "kinetic_energy": "Rb 85%"}, {"frequency_cm-1": 61, "symmetry": "Bg", "relative_intensity": null, "raman_active": true, "kinetic_energy": "Rb 61%, Ir 24%"}, {"frequency_cm-1": 67, "symmetry": "Au (∥ b)", "relative_intensity": 0, "raman_active": false, "kinetic_energy": "Rb 47%, Ir 40%"}, {"frequency_cm-1": 68, "symmetry": "Ag", "relative_intensity": null, "raman_active": true, "kinetic_energy": "Ir 51%, Rb 34%", "motion": "shifts IrO₄ groups"}, {"frequency_cm-1": 69, "symmetry": "Bu (⊥ b)", "relative_intensity": 0, "raman_active": false, "kinetic_energy": "Rb 67%"}, {"frequency_cm-1": 72, "symmetry": "Ag", "relative_intensity": null, "raman_active": true, "kinetic_energy": "Rb 77%, Ir 15%"}, {"frequency_cm-1": 72, "symmetry": "Au (∥ b)", "relative_intensity": 0, "raman_active": false, "kinetic_energy": "Ir 44%, Rb 41%"}, {"frequency_cm-1": 73, "symmetry": "Bg", "relative_intensity": null, "raman_active": true, "kinetic_energy": "Rb 89%"}, {"frequency_cm-1": 77, "symmetry": "Bu (⊥ b)", "relative_intensity": 0, "raman_active": false, "kinetic_energy": "Rb 90%"}, {"frequency_cm-1": 77, "symmetry": "Bg", "relative_intensity": null, "raman_active": true, "kinetic_energy": "Rb 87%"}, {"frequency_cm-1": 80, "symmetry": "Au (∥ b)", "relative_intensity": 1, "raman_active": false, "kinetic_energy": "Rb 67%, Ir 24%"}, {"frequency_cm-1": 80, "symmetry": "Bu (⊥ b)", "relative_intensity": 0, "raman_active": false, "kinetic_energy": "Rb 95%"}, {"frequency_cm-1": 80, "symmetry": "Bg", "relative_intensity": null, "raman_active": true, "kinetic_energy": "Rb 91%"}, {"frequency_cm-1": 84, "symmetry": "Ag", "relative_intensity": null, "raman_active": true, "kinetic_energy": "Ir 53%, Rb 28%", "motion": "shifts IrO₄ groups"}, {"frequency_cm-1": 84, "symmetry": "Au (∥ b)", "relative_intensity": 0, "raman_active": false, "kinetic_energy": "Rb 89%"}, {"frequency_cm-1": 87, "symmetry": "Bg", "relative_intensity": null, "raman_active": true, "kinetic_energy": "Rb 63%, Ir 30%"}, {"frequency_cm-1": 92, "symmetry": "Bu (⊥ b)", "relative_intensity": 0, "raman_active": false, "kinetic_energy": "Rb 71%, Ir 19%"}, {"frequency_cm-1": 92, "symmetry": "Ag", "relative_intensity": null, "raman_active": true, "kinetic_energy": "Rb 76%"}, {"frequency_cm-1": 94, "symmetry": "Au (∥ b)", "relative_intensity": 4, "raman_active": false, "kinetic_energy": "Rb 51%, Ir 32%"}, {"frequency_cm-1": 95, "symmetry": "Bu (⊥ b)", "relative_intensity": 4, "raman_active": false, "kinetic_energy": "Rb 55%, Ir 32%"}, {"frequency_cm-1": 95, "symmetry": "Bg", "relative_intensity": null, "raman_active": true, "kinetic_energy": "Ir 54%, Rb 36%", "motion": "shifts IrO₄ groups"}, {"frequency_cm-1": 98, "symmetry": "Ag", "relative_intensity": null, "raman_active": true, "kinetic_energy": "Rb 84%"}, {"frequency_cm-1": 103, "symmetry": "Au (∥ b)", "relative_intensity": 0, "raman_active": false, "kinetic_energy": "Rb 64%, Ir 22%"}, {"frequency_cm-1": 103, "symmetry": "Ag", "relative_intensity": null, "raman_active": true, "kinetic_energy": "Rb 66%, Ir 26%"}, {"frequency_cm-1": 104, "symmetry": "Bu (⊥ b)", "relative_intensity": 2, "raman_active": false, "kinetic_energy": "Rb 46%, Ir 43%"}, {"frequency_cm-1": 105, "symmetry": "Bg", "relative_intensity": null, "raman_active": true, "kinetic_energy": "Ir 76%", "motion": "shifts IrO₄ groups"}, {"frequency_cm-1": 108, "symmetry": "Bg", "relative_intensity": null, "raman_active": true, "kinetic_energy": "Rb 51%, Ir 30%"}, {"frequency_cm-1": 111, "symmetry": "Ag", "relative_intensity": null, "raman_active": true, "kinetic_energy": "Rb 61%, Ir 32%"}, {"frequency_cm-1": 114, "symmetry": "Au (∥ b)", "relative_intensity": 0, "raman_active": false, "kinetic_energy": "Rb 83%"}, {"frequency_cm-1": 116, "symmetry": "Bg", "relative_intensity": null, "raman_active": true, "kinetic_energy": "Rb 81%"}, {"frequency_cm-1": 116, "symmetry": "Bu (⊥ b)", "relative_intensity": 4, "raman_active": false, "kinetic_energy": "Rb 72%, Ir 21%"}, {"frequency_cm-1": 141, "symmetry": "Bu (⊥ b)", "relative_intensity": 1, "raman_active": false, "kinetic_energy": "O 59%, Na 27%", "motion": "turns IrO₄ groups"}, {"frequency_cm-1": 145, "symmetry": "Au (∥ b)", "relative_intensity": 0, "raman_active": false, "kinetic_energy": "Na 51%, O 30%"}, {"frequency_cm-1": 149, "symmetry": "Bg", "relative_intensity": null, "raman_active": true, "kinetic_energy": "O 56%, Na 35%"}, {"frequency_cm-1": 149, "symmetry": "Ag", "relative_intensity": null, "raman_active": true, "kinetic_energy": "Na 51%, O 36%"}, {"frequency_cm-1": 160, "symmetry": "Au (∥ b)", "relative_intensity": 0, "raman_active": false, "kinetic_energy": "Na 51%, O 36%"}, {"frequency_cm-1": 162, "symmetry": "Bu (⊥ b)", "relative_intensity": 2, "raman_active": false, "kinetic_energy": "Na 57%, O 32%"}, {"frequency_cm-1": 168, "symmetry": "Bg", "relative_intensity": null, "raman_active": true, "kinetic_energy": "O 49%, Na 37%"}, {"frequency_cm-1": 170, "symmetry": "Ag", "relative_intensity": null, "raman_active": true, "kinetic_energy": "Na 65%, O 31%"}, {"frequency_cm-1": 174, "symmetry": "Bu (⊥ b)", "relative_intensity": 2, "raman_active": false, "kinetic_energy": "Na 63%, O 29%"}, {"frequency_cm-1": 181, "symmetry": "Ag", "relative_intensity": null, "raman_active": true, "kinetic_energy": "O 63%, Na 32%", "motion": "turns IrO₄ groups"}, {"frequency_cm-1": 181, "symmetry": "Bg", "relative_intensity": null, "raman_active": true, "kinetic_energy": "Na 80%"}, {"frequency_cm-1": 187, "symmetry": "Ag", "relative_intensity": null, "raman_active": true, "kinetic_energy": "Na 59%, O 35%"}, {"frequency_cm-1": 188, "symmetry": "Au (∥ b)", "relative_intensity": 0, "raman_active": false, "kinetic_energy": "Na 77%, O 19%"}, {"frequency_cm-1": 188, "symmetry": "Bu (⊥ b)", "relative_intensity": 3, "raman_active": false, "kinetic_energy": "Na 82%"}, {"frequency_cm-1": 193, "symmetry": "Bg", "relative_intensity": null, "raman_active": true, "kinetic_energy": "Na 68%, O 30%"}, {"frequency_cm-1": 196, "symmetry": "Au (∥ b)", "relative_intensity": 0, "raman_active": false, "kinetic_energy": "Na 62%, O 28%"}, {"frequency_cm-1": 196, "symmetry": "Bu (⊥ b)", "relative_intensity": 0, "raman_active": false, "kinetic_energy": "O 64%, Na 31%", "motion": "turns IrO₄ groups"}, {"frequency_cm-1": 199, "symmetry": "Bg", "relative_intensity": null, "raman_active": true, "kinetic_energy": "O 63%, Na 31%", "motion": "turns IrO₄ groups"}, {"frequency_cm-1": 206, "symmetry": "Ag", "relative_intensity": null, "raman_active": true, "kinetic_energy": "Na 50%, O 42%"}, {"frequency_cm-1": 207, "symmetry": "Au (∥ b)", "relative_intensity": 0, "raman_active": false, "kinetic_energy": "Na 52%, O 42%"}, {"frequency_cm-1": 208, "symmetry": "Bu (⊥ b)", "relative_intensity": 0, "raman_active": false, "kinetic_energy": "Na 72%, O 19%"}, {"frequency_cm-1": 210, "symmetry": "Bg", "relative_intensity": null, "raman_active": true, "kinetic_energy": "Na 74%, O 22%"}, {"frequency_cm-1": 214, "symmetry": "Au (∥ b)", "relative_intensity": 1, "raman_active": false, "kinetic_energy": "Na 53%, O 42%"}, {"frequency_cm-1": 215, "symmetry": "Ag", "relative_intensity": null, "raman_active": true, "kinetic_energy": "O 52%, Na 44%"}, {"frequency_cm-1": 219, "symmetry": "Ag", "relative_intensity": null, "raman_active": true, "kinetic_energy": "O 60%, Na 38%"}, {"frequency_cm-1": 221, "symmetry": "Au (∥ b)", "relative_intensity": 2, "raman_active": false, "kinetic_energy": "O 73%, Na 22%", "motion": "turns IrO₄ groups"}, {"frequency_cm-1": 223, "symmetry": "Bu (⊥ b)", "relative_intensity": 2, "raman_active": false, "kinetic_energy": "O 68%, Na 27%"}, {"frequency_cm-1": 228, "symmetry": "Bg", "relative_intensity": null, "raman_active": true, "kinetic_energy": "Na 51%, O 46%"}, {"frequency_cm-1": 234, "symmetry": "Bu (⊥ b)", "relative_intensity": 0, "raman_active": false, "kinetic_energy": "Na 58%, O 38%"}, {"frequency_cm-1": 236, "symmetry": "Ag", "relative_intensity": null, "raman_active": true, "kinetic_energy": "Na 80%"}, {"frequency_cm-1": 240, "symmetry": "Bg", "relative_intensity": null, "raman_active": true, "kinetic_energy": "O 57%, Na 42%"}, {"frequency_cm-1": 243, "symmetry": "Au (∥ b)", "relative_intensity": 0, "raman_active": false, "kinetic_energy": "Na 63%, O 34%"}, {"frequency_cm-1": 248, "symmetry": "Bg", "relative_intensity": null, "raman_active": true, "kinetic_energy": "Na 69%, O 28%"}, {"frequency_cm-1": 250, "symmetry": "Ag", "relative_intensity": null, "raman_active": true, "kinetic_energy": "Na 63%, O 34%"}, {"frequency_cm-1": 252, "symmetry": "Au (∥ b)", "relative_intensity": 0, "raman_active": false, "kinetic_energy": "O 55%, Na 40%"}, {"frequency_cm-1": 254, "symmetry": "Bu (⊥ b)", "relative_intensity": 0, "raman_active": false, "kinetic_energy": "O 70%, Na 28%"}, {"frequency_cm-1": 260, "symmetry": "Bu (⊥ b)", "relative_intensity": 8, "raman_active": false, "kinetic_energy": "Na 88%"}, {"frequency_cm-1": 264, "symmetry": "Bg", "relative_intensity": null, "raman_active": true, "kinetic_energy": "Na 68%, O 28%"}, {"frequency_cm-1": 268, "symmetry": "Ag", "relative_intensity": null, "raman_active": true, "kinetic_energy": "O 64%, Na 30%"}, {"frequency_cm-1": 274, "symmetry": "Au (∥ b)", "relative_intensity": 3, "raman_active": false, "kinetic_energy": "Na 51%, O 47%"}, {"frequency_cm-1": 277, "symmetry": "Au (∥ b)", "relative_intensity": 12, "raman_active": false, "kinetic_energy": "O 75%, Na 19%", "motion": "bends IrO₄ groups"}, {"frequency_cm-1": 278, "symmetry": "Ag", "relative_intensity": null, "raman_active": true, "kinetic_energy": "Na 50%, O 46%"}, {"frequency_cm-1": 279, "symmetry": "Bu (⊥ b)", "relative_intensity": 23, "raman_active": false, "kinetic_energy": "O 81%", "motion": "bends IrO₄ groups"}, {"frequency_cm-1": 294, "symmetry": "Bg", "relative_intensity": null, "raman_active": true, "kinetic_energy": "O 87%", "motion": "bends IrO₄ groups"}, {"frequency_cm-1": 359, "symmetry": "Ag", "relative_intensity": null, "raman_active": true, "kinetic_energy": "O 92%", "motion": "bends IrO₄ groups"}, {"frequency_cm-1": 361, "symmetry": "Au (∥ b)", "relative_intensity": 3, "raman_active": false, "kinetic_energy": "O 92%", "motion": "bends IrO₄ groups"}, {"frequency_cm-1": 362, "symmetry": "Bu (⊥ b)", "relative_intensity": 22, "raman_active": false, "kinetic_energy": "O 89%", "motion": "bends IrO₄ groups"}, {"frequency_cm-1": 370, "symmetry": "Au (∥ b)", "relative_intensity": 8, "raman_active": false, "kinetic_energy": "O 90%", "motion": "bends IrO₄ groups"}, {"frequency_cm-1": 371, "symmetry": "Bg", "relative_intensity": null, "raman_active": true, "kinetic_energy": "O 91%", "motion": "bends IrO₄ groups"}, {"frequency_cm-1": 380, "symmetry": "Ag", "relative_intensity": null, "raman_active": true, "kinetic_energy": "O 90%", "motion": "bends IrO₄ groups"}, {"frequency_cm-1": 380, "symmetry": "Bu (⊥ b)", "relative_intensity": 4, "raman_active": false, "kinetic_energy": "O 92%", "motion": "bends IrO₄ groups"}, {"frequency_cm-1": 396, "symmetry": "Bg", "relative_intensity": null, "raman_active": true, "kinetic_energy": "O 93%", "motion": "bends IrO₄ groups"}, {"frequency_cm-1": 425, "symmetry": "Bu (⊥ b)", "relative_intensity": 4, "raman_active": false, "kinetic_energy": "O 94%", "motion": "bends IrO₄ groups"}, {"frequency_cm-1": 429, "symmetry": "Au (∥ b)", "relative_intensity": 0, "raman_active": false, "kinetic_energy": "O 96%", "motion": "bends IrO₄ groups"}, {"frequency_cm-1": 430, "symmetry": "Bg", "relative_intensity": null, "raman_active": true, "kinetic_energy": "O 93%", "motion": "bends IrO₄ groups"}, {"frequency_cm-1": 434, "symmetry": "Ag", "relative_intensity": null, "raman_active": true, "kinetic_energy": "O 98%", "motion": "bends IrO₄ groups"}, {"frequency_cm-1": 573, "symmetry": "Au (∥ b)", "relative_intensity": 54, "raman_active": false, "kinetic_energy": "O 89%", "motion": "stretches Ir–O antisymmetrically"}, {"frequency_cm-1": 576, "symmetry": "Ag", "relative_intensity": null, "raman_active": true, "kinetic_energy": "O 87%", "motion": "stretches Ir–O antisymmetrically"}, {"frequency_cm-1": 589, "symmetry": "Au (∥ b)", "relative_intensity": 4, "raman_active": false, "kinetic_energy": "O 88%", "motion": "stretches Ir–O antisymmetrically"}, {"frequency_cm-1": 591, "symmetry": "Bg", "relative_intensity": null, "raman_active": true, "kinetic_energy": "O 95%", "motion": "stretches Ir–O antisymmetrically"}, {"frequency_cm-1": 592, "symmetry": "Bu (⊥ b)", "relative_intensity": 5, "raman_active": false, "kinetic_energy": "O 99%", "motion": "stretches Ir–O antisymmetrically"}, {"frequency_cm-1": 600, "symmetry": "Ag", "relative_intensity": null, "raman_active": true, "kinetic_energy": "O 90%", "motion": "stretches Ir–O antisymmetrically"}, {"frequency_cm-1": 604, "symmetry": "Bu (⊥ b)", "relative_intensity": 100, "raman_active": false, "kinetic_energy": "O 89%", "motion": "stretches Ir–O antisymmetrically"}, {"frequency_cm-1": 605, "symmetry": "Ag", "relative_intensity": null, "raman_active": true, "kinetic_energy": "O 98%", "motion": "stretches Ir–O antisymmetrically"}, {"frequency_cm-1": 614, "symmetry": "Bg", "relative_intensity": null, "raman_active": true, "kinetic_energy": "O 92%", "motion": "stretches Ir–O antisymmetrically"}, {"frequency_cm-1": 624, "symmetry": "Bu (⊥ b)", "relative_intensity": 41, "raman_active": false, "kinetic_energy": "O 89%", "motion": "stretches Ir–O antisymmetrically"}, {"frequency_cm-1": 627, "symmetry": "Au (∥ b)", "relative_intensity": 2, "raman_active": false, "kinetic_energy": "O 99%", "motion": "stretches Ir–O antisymmetrically"}, {"frequency_cm-1": 652, "symmetry": "Bg", "relative_intensity": null, "raman_active": true, "kinetic_energy": "O 89%", "motion": "stretches Ir–O antisymmetrically"}, {"frequency_cm-1": 705, "symmetry": "Bu (⊥ b)", "relative_intensity": 0, "raman_active": false, "kinetic_energy": "O 100%", "motion": "stretches Ir–O symmetrically"}, {"frequency_cm-1": 709, "symmetry": "Au (∥ b)", "relative_intensity": 0, "raman_active": false, "kinetic_energy": "O 100%", "motion": "stretches Ir–O symmetrically"}, {"frequency_cm-1": 709, "symmetry": "Bg", "relative_intensity": null, "raman_active": true, "kinetic_energy": "O 100%", "motion": "stretches Ir–O symmetrically"}, {"frequency_cm-1": 714, "symmetry": "Ag", "relative_intensity": null, "raman_active": true, "kinetic_energy": "O 100%", "motion": "stretches Ir–O symmetrically"}]}, "ground_state": {"method": "r²SCAN", "program": "dft", "energy_above_hull_meV_per_atom": 0, "magnetic_order": "antiferromagnetic"}, "notes_on_the_results": {"notes": ["The Born charges, as means over directions and each element's atoms, are 1.28 for Rb, 1.11 for Na, 2.35 for Ir and −1.78 for O. A line's dipole needn't follow from the mean Born charges, since their principal values run from 1.01 to 1.53 for Rb, from 0.49 to 1.47 for Na, from −1.01 to 4.04 for Ir and from −3.25 to −1.00 for O.", "The remaining notes are on the crystal's structure and ground state.", "The ground state's band edges weren't searched for again with spin–orbit coupling, so its gap with that may be too wide.", "Without a U, the gap in r²SCAN of a compound with moments on an open d shell can be several times too narrow."]}, "run_times": {"this_property": ["r²SCAN finite-difference Γ-point phonons with their ground state (72 atoms, 24 k-points, spin-polarised): 92 min on 16 vCPUs (Intel Xeon).", "r²SCAN single point with Berry-phase polarisation, 55 runs (72 atoms, 48 k-points, spin-polarised): 90 s to 8.5 min each on 16 vCPUs, summing to 5.1 h.", "HSE06 single point (72 atoms, 6 k-points, spin-polarised): 3.6 min on 16 vCPUs (Intel Xeon).", "HSE06 DFPT permittivity and Born charges with their ground state (72 atoms, 6 k-points, further k-points of its own for the field's response, spin-polarised): 65 min on 32 vCPUs (Intel Xeon).", "Together these used 141 vCPU-hours."]}}